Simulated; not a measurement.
{"formula": "BiGaTe", "space_group": "Pm", "property": "refractive index and optical absorption", "method": {"name": "r²SCAN+rVV10 by independent particles, moved to HSE06's gap, without excitons, local fields, phonons or spin–orbit coupling", "program": "dft", "known_error": "In our test on PbTe, whose gap spin–orbit coupling nearly closes, this method falsely made it a solar cell of 28% efficiency."}, "notes": ["Local fields would lower the index and the absorption most for light polarised perpendicular to its layers. In our tests on four layered semiconductors, that index less the one within the layers was 0.2 to 0.6 too high, so a large birefringence may be half the real one, and a small one many times too small or of the wrong sign. If p, d or f levels of Bi and Te form a band edge, spin–orbit coupling mixes them, which can brighten a weak or forbidden transition, though not one that parity forbids, and can shrink the spread between polarisations.", "The onsets share the error of HSE06's gap. In our tests on 56 compounds of Tl, Pb or Bi, HSE06 without spin–orbit coupling missed the measured gap by 0.5 eV on average, and was usually too wide.", "Coordinates of k are in the reciprocal axes of the conventional cell.", "The remaining notes are on the crystal's structure and ground state.", "The ground state's two gaps alone don't show whether spin–orbit coupling has inverted the bands.", "Without spin–orbit coupling, the gap in r²SCAN+rVV10 of a compound of Pb, Bi or Po can be far wider than the real one, as it is in PbTe and Bi₂Te₃.", "With spin–orbit coupling a gap in r²SCAN+rVV10 is usually too narrow, unless the bands are inverted, so it needn't be nearer the real one than the gap without."], "caution": "Some of these results are doubtful; see the notes after them.", "structure": {"cell": {"a": 6.856, "b": 4.163, "c": 7.632, "beta": 106.73}, "sites": [["Bi", "1a", 0, 0, 0], ["Bi", "1b", 0.3189, 0.5, 0.0157], ["Ga", "1a", 0.0438, 0, 0.3646], ["Ga", "1b", 0.5022, 0.5, 0.3856], ["Te", "1a", 0.4261, 0, 0.5795], ["Te", "1b", 0.9066, 0.5, 0.5156]], "relaxed_in": "r²SCAN+rVV10", "starting_structure": "a calculated one from the Alexandria database"}, "values": {"refractive_index_at_long_wavelengths": 3.26, "electronic_permittivity": 10.6, "refractive_index_at_589_nm": 4.08, "refractive_index_at_589_nm_by_polarisation": {"along a": 3.85, "along b": 4.19, "perpendicular to the ab plane": 4.2}, "birefringence_at_long_wavelengths": 0.257, "birefringence_at_589_nm": 0.349, "abbe_number": null, "onset_of_direct_absorption_at_1_per_μm_eV": 1.63, "onset_above_band_gap_eV": 0.34, "onset_of_direct_absorption_at_10_per_μm_eV": 2.13, "direct_absorption_at_589_nm_per_μm": 9.3, "efficiency_of_an_ideal_solar_cell_0.5_μm_thick_by_direct_absorption_percent": 23.8}, "ground_state": {"method": "r²SCAN+rVV10", "program": "dft", "energy_above_hull_meV_per_atom": 50, "magnetic_order": "none"}, "notes_on_the_results": {"notes": ["Spin–orbit coupling takes much of HSE06's gap, so this spectrum, which lacks it, may be far from the real one.", "Every transition is moved up by 0.30 eV, which makes the least direct gap 1.40 eV, as in HSE06. The band gap in HSE06 is 1.29 eV, and without phonons nothing is absorbed between the two.", "The transition across r²SCAN+rVV10's least direct gap, at a point near k = (0.49, 0, −0.09), is weak: its Kane energy 2|p|²/m is 0.15 eV, as a mean over polarisations. The first transition at that point whose mean Kane energy is 1 eV or more lies 0.26 eV higher.", "Some polarisation reaches 1 per μm at 1.60 eV, and at 2.03 eV all of them do, a spread of 0.43 eV. The first polarisation lies along b and the last perpendicular to the bc plane, 90° apart.", "Up to 8 eV, the mean ε₂, smoothed, has a peak of 17 at 3.9 eV.", "Light of 589 nm lies above the direct gap, so the index there is the real part of a complex one, which we haven't tested and which can change fast with the wavelength. The mean index rises by 0.3488 from 656 to 486 nm, for an Abbe number of 8.8, which doesn't count, since the crystal absorbs at or near those wavelengths.", "Sunlight (AM1.5G) offers 36.1 mA/cm² above the band gap of 1.29 eV, of which a film 500 nm thick on a mirror, with no reflection at its front, absorbs 26.2 by direct transitions. With only the radiative loss of a perfect absorber with that gap, a film's efficiency would be 23.8%.", "Spin–orbit coupling, which is left out, narrows the least direct gap by 0.63 eV, and may move the onsets by as much. The absorption at 589 nm could then be much stronger. A solar cell's efficiency could be far from this one."]}, "run_times": {"this_property": ["HSE06 single point with band energies (6 atoms, 80 k-points, bands at 6 k-points): 35 s on 16 vCPUs (AMD EPYC).", "r²SCAN+rVV10 single point with independent-particle optics, 2 runs (6 atoms, 80 k-points): 20 s (1 k-point for the optics, 11 empty bands) and 3.5 min (37 empty bands) on 4 vCPUs (AMD EPYC).", "Together these used 24 vCPU-minutes."]}}